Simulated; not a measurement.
{"formula": "HfZrRuRh", "space_group": "F-43m", "property": "plasma frequency and Fermi velocity", "method": {"name": "r²SCAN", "program": "The DFT code and BoltzTraP2 26.3.1", "known_error": "In our tests on 28 metals, its plasma frequencies missed the measured ones by 13% in the median and were mostly too high, most of all in the magnets Fe and FeSn, at 1.7 and 2.6 times the measured."}, "notes": ["BoltzTraP2 interpolated the bands from 624 irreducible k-points. The sums over the Fermi surface are at 300 K, without spin–orbit coupling. The plasma frequency is Drude's, unscreened. All electrons are taken to have one mean free path λ, which isn't calculated. Correlations that make electrons heavier are left out."], "values": {"plasma_frequency_eV": 5.21, "rms_fermi_velocity_1e5_m_per_s": 4.82, "resistivity_times_mean_free_path_1e-16_ohm_m2": 9.31}, "structure": {"cell": {"a": 6.51}, "sites": [["Hf", "4a", 0, 0, 0], ["Zr", "4b", 0.5, 0.5, 0.5], ["Ru", "4c", 0.25, 0.25, 0.25], ["Rh", "4d", 0.75, 0.75, 0.75]], "relaxed_in": "r²SCAN", "starting_structure": "a calculated one from the Open Quantum Materials Database"}, "ground_state": {"method": "r²SCAN", "program": "dft", "energy_above_hull_meV_per_atom": 74, "magnetic_order": "none"}, "notes_on_the_results": {"notes": ["On their own k-mesh, these sums have 0.77 states per eV and atom at the Fermi level."]}, "run_times": {"this_property": ["r²SCAN single point with band energies, 7 runs (4 atoms, 9×9×9 k-mesh): from 8 s (bands at 45 k-points) to 22 s (bands at 320 k-points) on 4 vCPUs (AMD EPYC), summing to 1.9 min.", "BoltzTraP2, band interpolation and Boltzmann transport, 4 runs (4 atoms, 4 bands): from 8 s (45 irreducible k-points) to 13 s (624 irreducible k-points) on 4 vCPUs (AMD EPYC), summing to 40 s.", "Together these used 10 vCPU-minutes."]}}